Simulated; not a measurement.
{"formula": "Mg2TiPt3", "space_group": "P4/mmm", "property": "relaxed structure and formation energy", "method": {"name": "r²SCAN", "program": "our DFT code", "known_error": "On alloys and other crystals with few anions or none in our tests, it missed measured formation enthalpies by 0.05 eV per atom and volumes by 1.5% on average. Its competing phases and elements may have used one too. Put on one zero, their energies agreed within 0.13 meV per atom in nine of ten, but about one magnetic run in fifty ended in another state."}, "notes": ["A learned potential took the relaxation's first steps, and DFT finished it. No distortion of lower symmetry was looked for, except any that an order of spins or orbitals brings, so the crystal may be unstable against one.", "The values with spin–orbit coupling rest on a further run, with no atom moved and the spins started along c. All the others leave it out. In our tests on six compounds, our DFT code and VASP differed by 0.01 eV per atom on average in the coupling's effect on the formation energy.", "The hull is built from a list of measured and predicted phases of these elements, in the same method. Most of those were relaxed by a learned potential and then loosely by DFT, which in a few left the potential's cell as it was.", "In our tests the cohesive energies of 22 transition metals missed by 0.4 eV per atom on average, and a compound carries its elements' errors in proportion.", "The states at the Fermi level are averaged over about 0.1 eV.", "A label such as Pt1 counts that element's sites, in the structure's order.", "The formation energy is relative to hcp Mg, ω-Ti (lower in r²SCAN than its usual form) and fcc Pt.", "Our list of phases has no other structure of this formula, so none was compared.", "r²SCAN can give a metal moments that are too large, or that the real one lacks, and can choose the wrong order."], "caution": "Some of these results are doubtful; see the notes after them.", "values": {"formation_energy_eV_per_atom": -0.942, "energy_above_hull_meV_per_atom": 9, "cohesive_energy_eV_per_atom": 5.13, "band_gap_eV": 0.0, "states_at_fermi_level_per_eV_per_atom": 0.38, "unenhanced_sommerfeld_coefficient_mJ_per_K2_per_mol_of_atoms": 0.89, "density_g_per_cm3": 12.19, "volume_Å3_per_atom": 15.48, "magnetic_order": "ferromagnetic", "kind_of_order_is_decided_in_this_method": false, "net_moment_μB_per_formula_unit": 0.66, "formation_energy_with_spin_orbit_eV_per_atom": -0.915, "band_gap_with_spin_orbit_eV": 0.0, "states_at_fermi_level_with_spin_orbit_per_eV_per_atom": 0.4, "dimensions_of_bonding": 3, "is_polar": false, "nearest_neighbours_Å": {"Mg–Pt": 2.72, "Ti–Pt": 2.73}, "neighbours": {"Mg": "8 Pt (4 at 2.72 and 4 at 2.79 Å) and 4 Mg at 2.93 Å [cuboctahedron]", "Ti": "8 Pt at 2.73 Å and 4 Ti at 2.93 Å [cuboctahedron]", "Pt1": "8 Mg at 2.72 Å and 4 Pt at 2.93 Å [cuboctahedron]", "Pt2": "4 Ti at 2.73 Å, 4 Mg at 2.79 Å and 4 Pt at 2.93 Å [cuboctahedron]"}, "shortest_distances_of_other_pairs_Å": {"Mg–Ti": 3.65}, "lowest_mixture_of_other_formulas": [{"formula": "MgTiPt2", "space_group": "P4/mmm", "share_of_atoms": 0.667, "formation_energy_eV_per_atom": -0.97, "structure_is_from": "Alexandria"}, {"formula": "MgPt", "space_group": "P4/mmm", "share_of_atoms": 0.333, "formation_energy_eV_per_atom": -0.912, "structure_is_by_analogy": true}], "energy_above_that_mixture_meV_per_atom": 9}, "structure": {"cell": {"a": 2.931, "c": 10.815}, "sites": [["Mg", "2g", 0, 0, 0.3374], ["Ti", "1a", 0, 0, 0], ["Pt", "1d", 0.5, 0.5, 0.5], ["Pt", "2h", 0.5, 0.5, 0.1644]], "relaxed_in": "r²SCAN", "before_relaxation": {"source": "a calculated one from the Alexandria database", "space_group": "P4/mmm", "cell": {"a": 2.951, "c": 10.913}, "sites": [["Mg", "2g", 0, 0, 0.3363], ["Ti", "1a", 0, 0, 0], ["Pt", "1d", 0.5, 0.5, 0.5], ["Pt", "2h", 0.5, 0.5, 0.163]]}}, "notes_on_the_results": {"notes": ["Another state ties with parallel spins, which are shown by convention.", "The relaxed crystal is itself among the listed phases, one from Alexandria.", "The magnetic order is undecided, since the lowest states are too close to rank with confidence."]}, "run_times": {"relaxation_and_ground_state": ["The learned potential PET-MAD, first guess at the structure, which DFT may not use (6 atoms): 14 s on 4 vCPUs (AMD EPYC).", "Our DFT code, r²SCAN single point, 8 runs: from 8 s (6 atoms, 484 k-points, light settings) to 31 s (6 atoms, 1,152 k-points, spin-polarised) on 4 vCPUs (AMD EPYC), summing to 2.2 min.", "Our DFT code, r²SCAN single point, 3 runs (spin-polarised): from 20 s (24 atoms, 169 k-points, light settings) to 27 s (24 atoms, 128 k-points, light settings) on 16 vCPUs (AMD EPYC), summing to 70 s.", "Our DFT code, r²SCAN relaxation, 4 runs (spin-polarised): from 11 s (6 atoms, 392 k-points, 5 steps) to 25 s (12 atoms, 576 k-points, 5 steps) on 16 vCPUs (AMD EPYC), summing to 66 s.", "Our DFT code, r²SCAN single point, 2 runs (12 atoms, 256 k-points, spin-polarised, light settings): 40 to 45 s each on 4 vCPUs (AMD EPYC).", "Our DFT code, r²SCAN single point, 4 runs (spin-polarised, light settings): from 16 s (12 atoms, 256 k-points) to 36 s (24 atoms, 128 k-points) on 16 vCPUs (AMD EPYC), summing to 1.9 min.", "Our DFT code, r²SCAN single point with band energies (6 atoms, 1,152 k-points, bands at 238 k-points, spin-polarised): 15 s on 16 vCPUs (AMD EPYC).", "Our DFT code, r²SCAN single point with density of states (6 atoms, 200 k-points, 1,600-point k-mesh for the density of states, spin-polarised): 27 s on 4 vCPUs (AMD EPYC).", "Our DFT code, r²SCAN+SOC single point with density of states (6 atoms, 200 k-points, 1,600-point k-mesh for the density of states): 56 s on 16 vCPUs (AMD EPYC).", "Together these used 1.7 vCPU-hours."]}}